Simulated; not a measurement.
{"formula": "Li2FeV(P2O7)2", "space_group": "P1", "property": "Bader charges", "method": {"name": "r²SCAN+U (U = 2.5 eV on Fe and 1 eV on V), with Bader's analysis of the density", "program": "our DFT code", "known_error": "In our tests on over 100 crystals, our DFT code's and VASP's mean charges of an element differed by 0.01 e in the median, and by about 0.3 e at most, in perchlorates, where our DFT code's match a calculation with all the electrons."}, "notes": ["Sites are numbered by element in the order of the structure's list, and are given only where an element's atoms differ by 0.05 e or more.", "A Bader charge is not an oxidation state: in a salt it's usually smaller, and in an alloy it also counts how the atoms share the space.", "Our own script averages the atoms' charges, and gives any maximum of the density on a bond between two like atoms of a non-metal or metalloid to those atoms.", "The remaining notes are on the crystal's structure and ground state.", "In our tests on oxides, the gap in r²SCAN with a U missed measured ones by 0.5 eV on average, and was about as often too wide as too narrow.", "r²SCAN+U can choose the wrong magnetic order, or give one to a crystal that really has none."], "caution": "The crystal's structure or ground state is in some doubt; see the notes after the results.", "structure": {"cell": {"a": 4.828, "b": 6.983, "c": 8.13, "alpha": 89.52, "beta": 89.78, "gamma": 70.92}, "sites": [["Li", "1a", 0, 0, 0], ["Li", "1a", 0.35, 0.6641, 0.5005], ["Fe", "1a", 0.3926, 0.5977, 0.1403], ["V", "1a", 0.9603, 0.0594, 0.6397], ["P", "1a", 0.3881, 0.2467, 0.4244], ["P", "1a", 0.5777, 0.8072, 0.8207], ["P", "1a", 0.773, 0.8549, 0.3187], ["P", "1a", 0.9683, 0.4143, 0.9258], ["O", "1a", 0.0414, 0.2129, 0.8394], ["O", "1a", 0.1226, 0.1858, 0.4639], ["O", "1a", 0.2367, 0.4716, 0.9643], ["O", "1a", 0.309, 0.4511, 0.3375], ["O", "1a", 0.363, 0.8503, 0.6777], ["O", "1a", 0.4227, 0.8216, 0.9855], ["O", "1a", 0.5666, 0.7312, 0.32], ["O", "1a", 0.5733, 0.2452, 0.576], ["O", "1a", 0.5798, 0.0888, 0.2916], ["O", "1a", 0.7823, 0.4195, 0.0784], ["O", "1a", 0.7752, 0.5766, 0.7934], ["O", "1a", 0.7811, 0.934, 0.8182], ["O", "1a", 0.9294, 0.8401, 0.4826], ["O", "1a", 0.9837, 0.8118, 0.174]], "relaxed_in": "r²SCAN+U (U = 2.5 eV on Fe and 1 eV on V)", "starting_structure": "a calculated one from the Materials Project"}, "values": {"mean_charges_e": {"Li": 0.92, "Fe": 2.07, "V": 2.07, "P": 3.89, "O": -1.54}, "charges_of_unlike_sites_e": {"O1": -1.55, "O2": -1.5, "O3": -1.5, "O4": -1.54, "O5": -1.54, "O6": -1.54, "O7": -1.54, "O8": -1.49, "O9": -1.61, "O10": -1.5, "O11": -1.61, "O12": -1.53, "O13": -1.55, "O14": -1.55}, "mean_basin_volumes_Å3": {"Li": 3.5, "Fe": 7.5, "V": 8.0, "P": 2.8, "O": 15.9}}, "ground_state": {"method": "r²SCAN+U", "program": "our DFT code", "energy_above_hull_meV_per_atom": 0, "magnetic_order": "ferrimagnetic", "kind_of_order_is_decided_in_this_method": false}, "notes_on_the_results": {"notes": ["The remaining notes are on the crystal's structure and ground state.", "The magnetic order is undecided, since the lowest states are too close to rank with confidence."]}, "run_times": {"this_property": ["Our DFT code, r²SCAN+U single point with Bader charges (22 atoms, 160 k-points, spin-polarised): 3.2 min on 16 vCPUs (Intel Xeon)."]}}